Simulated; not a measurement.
{"formula": "BaLa2PtO5", "space_group": "P4/mbm", "property": "Seebeck coefficient against doping and temperature", "of": {"carriers": "holes"}, "method": {"name": "Boltzmann equation at a constant relaxation time, on r²SCAN's bands with spin–orbit coupling", "program": "The DFT code and BoltzTraP2 26.3.1", "known_error": "In our only tests with gaps over 1 eV in r²SCAN, on three oxides and TiCoSb, whose gaps reach 2.2 eV, it fell short of all 14 measured coefficients, typically by a third."}, "notes": ["BoltzTraP2 interpolated the bands from 85 k-points that symmetry leaves distinct, and misses further points near the edges by about 1 meV.", "Each mass is that of one parabolic band with as many holes and the same conductivity or Seebeck coefficient.", "The values without an axis are for grains of all orientations side by side.", "While one sign of carrier conducts, the coefficient depends on how the relaxation time changes with energy, and not on its length. The second set of values has scattering in proportion to the density of states, which in doped crystals missed measurements by more, nearly always falling short, and sometimes had the wrong sign.", "Doping only moves the Fermi level in the static crystal's bands, which is crude at 10²¹ per cm³. Phonon drag and polarons are left out, and whether the crystal can be so doped or so heated isn't calculated.", "The remaining notes are on the crystal's structure and ground state.", "In our tests on compounds of Rh, Ir, Pd, Pt or Au with oxygen or a halogen, the gap in r²SCAN was typically 30 to 50% narrower than HSE06's, which may itself be too wide.", "With spin–orbit coupling a gap in r²SCAN is usually too narrow, so it needn't be nearer the real one than the gap without."], "caution": "Some of these results are doubtful; see the notes after them.", "structure": {"cell": {"a": 6.908, "c": 5.945}, "sites": [["Ba", "2a", 0, 0, 0], ["La", "4h", 0.1753, 0.6753, 0.5], ["Pt", "2d", 0, 0.5, 0], ["O", "2b", 0, 0, 0.5], ["O", "8k", 0.3586, 0.8586, 0.2464]], "relaxed_in": "r²SCAN", "starting_structure": "a measured one from the Crystallography Open Database"}, "values": {"net_doping_per_cm3": [1e+18, 1e+19, 1e+20, 1e+21], "seebeck_coefficient_microvolt_per_K": {"300 K": [664, 466, 275, 120], "600 K": [762, 564, 366, 177], "900 K": [795, 597, 399, 201]}, "seebeck_coefficient_with_scattering_by_density_of_states_microvolt_per_K": {"300 K": [577, 379, 189, 38], "600 K": [686, 488, 292, 111], "900 K": [742, 544, 346, 155]}, "seebeck_coefficient_by_axis_microvolt_per_K": {"a": {"300 K": [632, 434, 241, 73], "600 K": [725, 526, 329, 142], "900 K": [776, 577, 380, 187]}, "c": {"300 K": [679, 482, 290, 135], "600 K": [774, 576, 378, 186], "900 K": [800, 602, 404, 204]}}, "conductivity_over_relaxation_time_1e18_per_ohm_m_s": {"300 K": [0.0085, 0.085, 0.83, 6.5], "600 K": [0.0055, 0.055, 0.54, 4.7], "900 K": [0.0039, 0.039, 0.39, 3.5]}, "conductivity_over_relaxation_time_by_axis_1e18_per_ohm_m_s": {"a": {"300 K": [0.0042, 0.042, 0.39, 2.4], "600 K": [0.002, 0.02, 0.19, 1.5], "900 K": [0.0012, 0.012, 0.12, 1.0]}, "c": {"300 K": [0.017, 0.17, 1.7, 15], "600 K": [0.012, 0.12, 1.2, 11], "900 K": [0.0093, 0.093, 0.92, 8.5]}}, "fermi_level_below_the_valence_band_top_eV": {"300 K": [-0.13, -0.07, -0.01, 0.07], "600 K": [-0.34, -0.22, -0.1, 0.03], "900 K": [-0.57, -0.39, -0.21, -0.02]}, "conductivity_mass_in_electron_masses": {"300 K": [3.3, 3.3, 3.4, 4.3], "600 K": [5.1, 5.1, 5.2, 6.0], "900 K": [7.2, 7.2, 7.3, 8.0]}, "seebeck_mass_in_electron_masses": {"300 K": [3.7, 3.7, 3.9, 4.5], "600 K": [4.0, 4.0, 4.0, 3.9], "900 K": [3.5, 3.5, 3.4, 3.2]}, "highest_power_factor_over_relaxation_time_1e10_W_per_m_K2_s": {"300 K": 9.6, "600 K": 15, "900 K": 14}, "doping_at_that_power_factor_per_cm3": {"300 K": 7e+20, "600 K": 9e+20, "900 K": 1e+21}, "seebeck_coefficient_at_that_power_factor_microvolt_per_K": {"300 K": 137, "600 K": 183, "900 K": 201}, "gap_of_these_bands_eV": 2.57}, "ground_state": {"method": "r²SCAN", "program": "dft", "energy_above_hull_meV_per_atom": 0, "magnetic_order": "none"}, "notes_on_the_results": {"notes": ["The bands have a gap of 2.57 eV, against a gap of 2.71 eV without spin–orbit coupling. r²SCAN puts empty f bands too low and filled ones too high, so these results would be unreliable if the narrow f bands of La lay near a band edge, which this calculation doesn't tell.", "Within 0.3 eV of their top, the valence bands have maxima at Z (one valley), at A (one valley, 0.10 eV lower) and at Z (one valley, 0.12 eV lower). Valleys with a barrier of under 15 meV between them count as one.", "The highest power factor is sought among the dopings of 10¹⁷ to 10²¹ per cm³ that give the coefficient the carriers' own sign, and leave the Fermi level within 0.5 eV of the gap. At 900 K it is still rising at one of those limits."]}, "run_times": {"this_property": ["r²SCAN+SOC single point with band energies, 3 runs (18 atoms, 36 k-points): from 20 s (bands at 19 k-points) to 55 s (bands at 82 k-points) on 16 vCPUs (AMD EPYC), summing to 98 s.", "BoltzTraP2, band interpolation and Boltzmann transport (18 atoms, 12 bands, 85 irreducible k-points): 3 s on 4 vCPUs (Intel Xeon).", "BoltzTraP2, band interpolation and search for valleys (18 atoms, 12 bands, 85 irreducible k-points): 2 s on 4 vCPUs (Intel Xeon).", "Together these used 26 vCPU-minutes."]}}